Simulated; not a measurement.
{"material": "amorphous SiO₂/largely crystalline HfO₂ with an oxide layer of 75% Tb and 25% Y", "family": "dipole layers between amorphous silica and largely crystalline hafnia", "design": {"dopant": "Tb", "codopant": "Y", "share": 25}, "added_cations_1e14_per_cm2": {"Tb": 5.44, "Y": 1.81}, "method": "Learned potentials made this structure. NEP89 quenched the two films, and PET-MAD relaxed them, and then, with every mass set to 25 u, melted the middle of the stack at 5000 K, held it at 3200 K for 4.5 ps, cooled it to 1400 K in 9 ps and then to 100 K, and relaxed it. r²SCAN in our DFT code at 500 eV (PAW, Γ point, dipole correction) then relaxed it for up to 12 steps, towards 0.12 eV/Å. Atoms tagged 0 stayed where the potentials put them, and those tagged 2 moved as one body. The undoped stacks' and crystalline oxides' values were calculated beforehand in our DFT code, with the same PAW files. A threshold shift is the vacuum step of a blank, which is the same stack with a layer of HfO₂, less this stack's. The learned potential is poor for open 4f shells, so it melted Y in place of Tb, and only the DFT relaxation tells the two apart. There Tb is trivalent, with its 4f electrons held in the core, so their levels are left out of the gap.", "check_against_measurements": "This method missed its check: for six elements, differences between mean shifts were 0.32 V off, where 0.25 was allowed and predicting no change gives 0.44. That supports a large change's direction, and not its size. The other quantities are unchecked. No measured shift was compared for Tb. Measured with Y alone, in other stacks: −0.14 V for 0.1 nm of its oxide, and −0.22 V for 0.7 nm (Zheng et al., IEEE Transactions on Electron Devices, 2022).", "limits": "There is no silicon channel, gate metal or fixed charge, and the layer was put at the interface by hand. The potentials have no explicit long-range electrostatics. PET-MAD's energies favour large dipoles more than r²SCAN's do, so it probably exaggerates differences between layers. The slab's free faces can set its gap. The melt's height is fixed by an assumed volume for each oxide, which the added thickness mostly repeats.", "note": "This is one small glass. Its step scatters from glass to glass by 0.6 to 1.2 V, depending on the layer, so only the mean of many is a prediction. A state's shares are as our DFT code divides it among the atoms, and another division would give other shares.", "caution": "Some of these results are doubtful; see the notes after them.", "zero_of_the_shifts": "The blank only adds HfO₂ to HfO₂, which should shift nothing, yet its vacuum step lies 0.26 ± 0.05 V from that of the stack with no layer, for an unknown cause. So the zero of these shifts is unsure by about that much, and those from the blank were mostly more negative than the measured ones.", "threshold_shift_of_all_cells_V": {"mean": -0.45, "standard_error": 0.07, "cells": 126, "mean_from_the_stack_with_no_layer": -0.193}, "r2SCAN": {"vacuum_step_hafnia_less_silica_eV": -0.87, "slab_gap_eV": 4.584, "highest_filled_state_shares": {"O": 0.96, "Si": 0.0, "Hf": 0.04, "Tb": 0.0, "Y": 0.0}, "lowest_empty_state_shares": {"O": 0.4, "Si": 0.0, "Hf": 0.59, "Tb": 0.0, "Y": 0.0}, "threshold_shift_V": -0.592, "largest_force_left_eV_per_angstrom": 0.078, "dopants": {"Tb": {"effective_coordination_number": 5.42, "oxygen_bond_angstrom": 2.282, "share_of_its_oxygens_on_Si": 0.36, "share_of_its_oxygens_on_Hf": 0.71}, "Y": {"effective_coordination_number": 4.81, "oxygen_bond_angstrom": 2.205, "share_of_its_oxygens_on_Si": 0.4, "share_of_its_oxygens_on_Hf": 0.6}}, "Si_O_Si_bridges": 42, "oxygens_on_one_Si": 12, "O_O_bonds": 0}, "structure_from_the_learned_potentials": {"cell_angstrom": [10.5, 10.5, 29.0], "elements": "O Si O O O O O O O O O O O Si Si Si O O Si Si O O O O Si Si O Si Si O Si O Si O O O O Si O Si Si O O O Si O O O O O Si O O O O O O O Si O Si O Si O O Si Si Si Si O O O Hf O O Hf Hf O O O O O O O O O O O O Hf O O O Hf O Hf O O O O O O Hf O Hf O O Hf Hf Hf O O Hf O O O Hf Hf O O O O Hf O Hf Hf O Hf O Hf O Hf O O Hf Hf O O O Hf O O O Hf O Tb O Tb Tb O Tb O O Y O O Tb Y O Tb O O O O", "tags": "01100111000100001100110111110001100100111000001010010110000111100011001111121122222111212221111211212221112211212222112211212122112221122211121211111111111111111111", "positions_angstrom": [[9.02, 7.674, 5.969], [9.872, 0.676, 13.496], [4.152, 8.505, 9.543], [6.569, 7.898, 8.579], [5.704, 0.952, 7.621], [5.211, 8.014, 11.814], [6.566, 5.915, 12.689], [2.788, 1.542, 9.8], [7.184, 9.766, 6.032], [5.627, 4.313, 5.403], [6.888, 3.154, 7.288], [8.901, 4.999, 13.68], [9.786, 10.264, 5.929], [10.114, 6.482, 6.307], [3.222, 9.884, 6.25], [6.782, 3.162, 5.66], [8.355, 7.626, 13.258], [9.085, 10.069, 12.582], [4.653, 4.762, 6.669], [9.652, 3.538, 5.944], [5.592, 5.991, 10.227], [1.794, 9.492, 9.669], [3.261, 10.345, 7.802], [5.395, 2.367, 9.708], [5.314, 6.348, 11.776], [2.576, 8.036, 9.556], [0.091, 1.868, 12.61], [9.157, 8.495, 12.131], [9.175, 4.836, 8.566], [6.327, 1.685, 5.169], [5.993, 0.391, 6.097], [6.554, 9.775, 10.092], [5.12, 9.194, 10.65], [0.166, 2.249, 5.802], [3.303, 5.57, 6.244], [0.166, 7.969, 12.089], [5.41, 5.811, 7.635], [2.508, 6.942, 6.662], [4.459, 0.136, 11.193], [7.769, 6.171, 13.735], [7.698, 8.852, 9.314], [2.224, 7.022, 8.254], [3.272, 8.268, 6.169], [9.987, 6.098, 7.899], [8.67, 9.215, 6.46], [1.891, 0.118, 5.628], [8.557, 8.316, 10.596], [4.352, 3.371, 7.506], [8.93, 1.417, 14.595], [10.084, 5.055, 5.497], [0.534, 0.724, 6.332], [9.668, 4.346, 10.011], [1.067, 7.062, 5.95], [5.641, 3.844, 18.27], [4.005, 2.726, 16.498], [8.748, 9.251, 8.081], [8.274, 3.358, 5.088], [9.363, 3.619, 7.527], [5.638, 2.512, 8.094], [2.662, 3.413, 13.839], [7.974, 1.47, 15.908], [3.93, 2.565, 11.918], [1.438, 6.954, 12.282], [4.597, 10.316, 5.529], [0.81, 0.624, 7.961], [6.348, 6.304, 8.835], [4.231, 1.661, 10.597], [4.064, 3.859, 13.04], [2.168, 0.381, 8.851], [7.698, 5.417, 8.83], [6.798, 0.409, 15.675], [2.358, 7.272, 10.952], [2.037, 5.128, 19.732], [8.727, 1.272, 17.387], [5.402, 6.496, 18.06], [2.052, 0.826, 23.479], [3.775, 7.757, 18.439], [0.923, 2.222, 16.094], [3.801, 7.225, 23.911], [3.801, 10.032, 23.852], [7.3, 10.034, 23.859], [7.303, 1.976, 23.91], [3.802, 4.783, 23.857], [9.008, 3.789, 18.174], [7.353, 3.656, 20.226], [3.798, 3.742, 20.203], [9.042, 4.829, 21.903], [3.835, 8.962, 20.181], [9.051, 7.551, 22.096], [9.051, 0.829, 23.482], [5.55, 10.077, 21.898], [5.547, 1.292, 18.19], [0.619, 8.08, 16.356], [5.583, 10.364, 19.796], [0.292, 6.239, 19.884], [2.052, 6.077, 23.484], [9.144, 6.356, 17.887], [3.522, 5.383, 15.779], [9.041, 10.078, 21.898], [1.049, 5.411, 12.236], [7.3, 4.785, 23.865], [5.551, 4.829, 21.902], [5.553, 0.828, 23.483], [7.241, 8.96, 20.213], [5.522, 5.218, 19.78], [1.931, 9.075, 18.367], [3.802, 1.973, 23.909], [0.302, 3.414, 22.384], [7.291, 2.538, 18.506], [2.079, 10.394, 19.826], [2.049, 4.825, 21.901], [7.408, 3.024, 16.204], [3.804, 8.663, 22.381], [2.052, 2.298, 22.092], [5.552, 7.55, 22.098], [2.049, 10.074, 21.896], [2.147, 6.904, 15.661], [9.089, 5.09, 19.765], [0.3, 10.033, 23.849], [0.303, 7.225, 23.909], [0.255, 8.883, 20.274], [3.432, 8.382, 16.392], [0.302, 8.662, 22.38], [2.116, 7.317, 13.719], [7.302, 3.419, 22.386], [0.283, 7.72, 18.405], [7.303, 7.227, 23.912], [3.802, 3.414, 22.383], [0.327, 3.725, 20.194], [9.061, 10.187, 19.815], [0.304, 1.974, 23.908], [9.05, 6.079, 23.487], [5.554, 2.301, 22.098], [2.153, 3.795, 18.132], [2.264, 3.684, 15.906], [5.553, 6.078, 23.488], [9.052, 2.302, 22.096], [0.301, 4.783, 23.855], [7.333, 6.182, 19.884], [3.836, 2.474, 18.57], [3.852, 1.007, 20.081], [2.052, 7.548, 22.094], [0.825, 5.185, 15.81], [7.301, 8.668, 22.384], [5.293, 3.672, 14.009], [1.558, 10.155, 16.249], [2.089, 6.536, 18.064], [9.168, 4.939, 16.128], [0.318, 2.418, 18.246], [7.442, 0.978, 19.816], [5.511, 4.486, 15.992], [7.3, 6.055, 15.319], [9.137, 9.003, 18.228], [7.289, 7.706, 18.314], [0.214, 0.866, 19.716], [3.757, 6.271, 19.984], [2.276, 1.24, 13.33], [10.064, 4.033, 12.04], [4.121, 5.318, 12.273], [4.876, 0.097, 16.364], [0.651, 10.468, 14.203], [5.431, 9.182, 18.118], [2.341, 1.068, 18.074], [3.209, 0.366, 14.977]]}, "structure_after_r2SCAN": {"cell_angstrom": [10.5, 10.5, 29.0], "elements": "O Si O O O O O O O O O O O Si Si Si O O Si Si O O O O Si Si O Si Si O Si O Si O O O O Si O Si Si O O O Si O O O O O Si O O O O O O O Si O Si O Si O O Si Si Si Si O O O Hf O O Hf Hf O O O O O O O O O O O O Hf O O O Hf O Hf O O O O O O Hf O Hf O O Hf Hf Hf O O Hf O O O Hf Hf O O O O Hf O Hf Hf O Hf O Hf O Hf O O Hf Hf O O O Hf O O O Hf O Tb O Tb Tb O Tb O O Y O O Tb Y O Tb O O O O", "tags": "01100111000100001100110111110001100100111000001010010110000111100011001111121122222111212221111211212221112211212222112211212122112221122211121211111111111111111111", "positions_angstrom": [[9.02, 7.674, 5.969], [9.982, 0.803, 13.208], [4.168, 8.554, 9.47], [6.569, 7.898, 8.579], [5.704, 0.952, 7.621], [5.177, 8.129, 11.766], [6.498, 6.155, 12.782], [2.819, 1.575, 9.737], [7.184, 9.766, 6.032], [5.627, 4.313, 5.403], [6.888, 3.154, 7.288], [8.885, 5.179, 13.526], [9.786, 10.264, 5.929], [10.114, 6.482, 6.307], [3.222, 9.884, 6.25], [6.782, 3.162, 5.66], [8.413, 7.831, 13.203], [9.15, 10.204, 12.334], [4.653, 4.762, 6.669], [9.652, 3.538, 5.944], [5.644, 6.041, 10.251], [1.808, 9.509, 9.679], [3.261, 10.345, 7.802], [5.48, 2.386, 9.692], [5.299, 6.475, 11.764], [2.603, 8.06, 9.509], [0.249, 1.924, 12.283], [9.211, 8.605, 12.016], [9.175, 4.836, 8.566], [6.327, 1.685, 5.169], [5.993, 0.391, 6.097], [6.555, 9.833, 10.024], [5.118, 9.263, 10.58], [0.166, 2.249, 5.802], [3.303, 5.57, 6.244], [0.206, 8.057, 11.953], [5.41, 5.811, 7.635], [2.508, 6.942, 6.662], [4.458, 0.195, 11.137], [7.814, 6.396, 13.674], [7.683, 8.867, 9.288], [2.224, 7.022, 8.254], [3.272, 8.268, 6.169], [9.987, 6.098, 7.899], [8.67, 9.215, 6.46], [1.891, 0.118, 5.628], [8.533, 8.31, 10.548], [4.352, 3.371, 7.506], [9.051, 1.69, 14.211], [10.084, 5.055, 5.497], [0.534, 0.724, 6.332], [9.696, 4.351, 9.987], [1.067, 7.062, 5.95], [5.812, 3.947, 17.95], [4.169, 2.831, 16.187], [8.748, 9.251, 8.081], [8.274, 3.358, 5.088], [9.363, 3.619, 7.527], [5.638, 2.512, 8.094], [2.738, 3.489, 13.619], [8.124, 1.631, 15.556], [3.99, 2.674, 11.758], [1.457, 7.026, 12.171], [4.597, 10.316, 5.529], [0.81, 0.624, 7.961], [6.348, 6.304, 8.835], [4.271, 1.707, 10.517], [4.143, 3.946, 12.876], [2.168, 0.381, 8.851], [7.698, 5.417, 8.83], [6.982, 0.546, 15.288], [2.401, 7.254, 10.861], [2.225, 5.252, 19.4], [8.907, 1.407, 17.008], [5.566, 6.581, 17.695], [2.247, 0.965, 23.122], [3.971, 7.876, 18.106], [1.081, 2.315, 15.757], [3.996, 7.364, 23.554], [3.996, 10.171, 23.495], [7.495, 10.173, 23.502], [7.498, 2.114, 23.553], [3.997, 4.922, 23.5], [9.174, 3.907, 17.859], [7.533, 3.791, 19.879], [3.989, 3.874, 19.862], [9.237, 4.968, 21.546], [4.044, 9.091, 19.83], [9.246, 7.69, 21.739], [9.246, 0.968, 23.125], [5.745, 10.216, 21.541], [5.733, 1.396, 17.845], [0.772, 8.193, 16.066], [5.789, 10.469, 19.437], [0.492, 6.365, 19.583], [2.247, 6.216, 23.127], [9.362, 6.468, 17.599], [3.668, 5.481, 15.453], [9.236, 10.217, 21.541], [1.026, 5.498, 12.202], [7.494, 4.924, 23.508], [5.746, 4.968, 21.546], [5.748, 0.967, 23.126], [7.434, 9.08, 19.842], [5.709, 5.345, 19.438], [2.128, 9.174, 18.057], [3.996, 2.112, 23.552], [0.497, 3.553, 22.027], [7.462, 2.66, 18.166], [2.276, 10.518, 19.483], [2.244, 4.964, 21.544], [7.555, 3.165, 15.895], [3.998, 8.802, 22.024], [2.247, 2.437, 21.735], [5.747, 7.689, 21.741], [2.244, 10.213, 21.539], [2.3, 7.005, 15.426], [9.279, 5.226, 19.434], [0.494, 10.172, 23.492], [0.498, 7.364, 23.552], [0.43, 9.001, 19.926], [3.605, 8.488, 16.085], [0.497, 8.801, 22.023], [2.23, 7.47, 13.513], [7.497, 3.558, 22.03], [0.464, 7.841, 18.102], [7.498, 7.366, 23.555], [3.997, 3.553, 22.026], [0.514, 3.854, 19.847], [9.236, 10.286, 19.464], [0.498, 2.113, 23.552], [9.245, 6.218, 23.13], [5.749, 2.44, 21.741], [2.33, 3.898, 17.822], [2.41, 3.795, 15.646], [5.748, 6.217, 23.13], [9.247, 2.441, 21.738], [0.496, 4.922, 23.498], [7.513, 6.314, 19.501], [4.019, 2.584, 18.247], [4.054, 1.129, 19.745], [2.247, 7.687, 21.737], [0.977, 5.292, 15.546], [7.496, 8.806, 22.027], [5.424, 3.737, 13.759], [1.704, 10.271, 15.962], [2.273, 6.64, 17.735], [9.334, 5.043, 15.869], [0.472, 2.523, 17.918], [7.645, 1.102, 19.453], [5.66, 4.643, 15.735], [7.455, 6.303, 15.279], [9.321, 9.12, 17.868], [7.48, 7.793, 17.883], [0.397, 0.963, 19.372], [3.947, 6.404, 19.651], [2.376, 1.329, 13.051], [10.082, 4.077, 12.001], [4.108, 5.432, 12.19], [5.05, 0.196, 16.008], [0.71, 10.576, 13.959], [5.63, 9.28, 17.759], [2.522, 1.183, 17.747], [3.338, 0.426, 14.663]]}, "notes_on_the_results": {"known_limit": "Where our DFT code holds a lanthanide's 4f shell in the core, it uses pslibrary's PAW files with an added f projector. That projector was set by agreement with VASP, so a repeat in VASP isn't wholly independent. "}, "run_times": ["melt and quench of 2 cells with the learned potential PET-MAD, 64 runs (164 atoms): 2,499 to 4,549 s each on 4 vCPUs (AMD EPYC, Intel Xeon).", "r²SCAN relaxation in our DFT code, 127 runs (164 atoms): 147 to 1,082 s each on 16 vCPUs (AMD EPYC, Intel Xeon).", "HSE06 single point in our DFT code, 4 runs (164 atoms): 562 to 1,181 s each on 16 vCPUs (AMD EPYC, Intel Xeon)."]}